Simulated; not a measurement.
{"formula": "KC6O3NH2Cl2", "space_group": "P-1", "property": "effective masses", "method": {"name": "r²SCAN+rVV10 without spin–orbit coupling or phonons, as the bare bands' conductivity masses, averaged over each edge's carriers at 300 K", "program": "The DFT code and BoltzTraP2 26.3.1"}, "notes": ["A carrier's mass is the harmonic mean over directions.", "The distance to the next band is the least at one k-point, among the states within 0.1 eV of the edge.", "A density-of-states mass gives the effective density of states at 300 K, and can lie under the conductivity mass where a band isn't parabolic.", "Values are capped at 50 mₑ. A heavier mass is only rough, and the interpolation's noise can make it far too light.", "Coordinates of k are in the reciprocal axes of the conventional cell.", "The remaining notes are on the crystal's structure and ground state.", "The gap in r²SCAN+rVV10 is typically 20 to 30% too narrow, by our tests."], "caution": "Some of these results are doubtful; see the notes after them.", "structure": {"cell": {"a": 4.321, "b": 6.66, "c": 14.718, "alpha": 88.63, "beta": 81.11, "gamma": 77.17}, "sites": [["K", "2i", 0.1753, 0.2, 0.4474], ["C", "2i", 0.1415, 0.9765, 0.7765], ["C", "2i", 0.1683, 0.0343, 0.8629], ["C", "2i", 0.2543, 0.0741, 0.693], ["C", "2i", 0.3163, 0.1984, 0.8734], ["C", "2i", 0.4188, 0.2339, 0.7097], ["C", "2i", 0.4423, 0.2959, 0.7987], ["O", "2i", 0.2116, 0.0173, 0.6156], ["O", "2i", 0.2809, 0.5346, 0.3474], ["O", "2i", 0.4221, 0.7211, 0.4452], ["N", "2i", 0.4245, 0.6689, 0.364], ["H", "2i", 0.0773, 0.9535, 0.9222], ["H", "2i", 0.4357, 0.5819, 0.1937], ["Cl", "2i", -0.0301, 0.7699, 0.7631], ["Cl", "2i", 0.3469, 0.272, 0.9832]], "relaxed_in": "r²SCAN+rVV10", "starting_structure": "a measured one from the Crystallography Open Database"}, "values": {"electron_mass_mₑ": 10, "electron_masses_by_direction_mₑ": {"at 26° from [11−1]": 5.7, "at 10° from [111]": 12, "at 28° from [1−10]": 26}, "electron_mass_within_layers_mₑ": 11, "electron_density_of_states_mass_mₑ": 6.9, "effective_density_of_conduction_states_at_300_K_per_cm3": 4.6e+20, "conduction_bottom_at": "zone-boundary point k = (0.5, 0, 0.5)", "distance_to_the_next_conduction_band_eV": 0.01, "hole_mass_mₑ": 2.3, "hole_masses_by_direction_mₑ": {"at 21° from a": 1.1, "at 3° from [1−10]": 2.3, "normal to the ab plane": "over 50"}, "hole_mass_within_layers_mₑ": 1.5, "hole_density_of_states_mass_mₑ": 4.0, "effective_density_of_valence_states_at_300_K_per_cm3": 2e+20, "valence_top_at": "zone-boundary point k = (0.5, 0, 0.5)", "distance_to_the_next_valence_band_eV": 0.0}, "ground_state": {"method": "r²SCAN+rVV10", "program": "dft", "energy_above_hull_meV_per_atom": 484, "magnetic_order": "none"}, "notes_on_the_results": {"notes": ["Holes, whose edge lies at the zone-boundary point k = (0.5, 0, 0.5): 1.14 mₑ at 21° from a, 2.32 at 3° from [1−10] and 220 normal to the ab plane, with a harmonic mean of 2.29. Within the layers the mass runs from 1.14 mₑ at 21° from a to 2.32 at 3° from [1−10], with a harmonic mean of 1.53. Their density-of-states mass, with all bands and valleys, is 4.00 mₑ. At the edge's own wavevector, the next band lies 0.01 eV lower. Among the states within 0.1 eV of the edge, that vertical distance falls to zero.", "The remaining notes are on the crystal's structure and ground state.", "Its volume ends 7% smaller than in the measured structure from which it began. The calculation leaves out thermal and zero-point expansion."], "on_the_method": {"known_error": "We have no test on bands as narrow as its electrons', whose masses depend strongly on the functional, and whose real carriers often hop as small polarons, while in our tests the holes' masses of nine semiconductors were 13% off HSE06's."}}, "run_times": {"this_property": ["r²SCAN+rVV10 single point with band energies, 5 runs (30 atoms, 30 k-points): from 11 s (bands at 76 k-points) to 39 s (bands at 320 k-points) on 16 vCPUs (AMD EPYC), summing to 2.2 min.", "BoltzTraP2, band interpolation and Boltzmann transport (30 atoms, 4 bands, 329 irreducible k-points): 5 s on 4 vCPUs (AMD EPYC).", "Together these used 36 vCPU-minutes."]}}